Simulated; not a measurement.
{"material": "TiN(001) on ZnTiO₃(10−14) (ilmenite structure)", "family": "metal films on oxides and halides", "design": {"metal": "TiN(001)", "substrate": "ZnTiO3(10-14)"}, "interface": "TiN(001) on ZnTiO₃(10−14) (ilmenite structure)", "metal_structure": "rock salt", "model": "A clean film on a clean face, at 0 K. It is strained to a common cell with at least six of its atoms to a layer, and never to a smaller one or a multiple of that, even where the two lattices match, so it usually meets the face at many different sites. The work of adhesion is the work to part them, or twice the metal's surface energy if that is less. The contact angle follows from it by the Young–Dupré equation.", "method": "r²SCAN+rVV10 with PAW at 450 eV, in the DFT code. The learned potential PET-MAD searched for the face's reconstruction and the film's placing, and DFT relaxed the lowest that it found, with the ceramic's lower half held and the film's outer layers rigid. There is no dipole correction. Each material's crystal and surface energy, and an insulator's band edges, were calculated once beforehand, and aren't among this design's timed runs.", "check_against_measurements": {"summary": "The work of adhesion was compared with published wetting, mostly read at second hand (Harding 1970, Ogino 1973, Li 1992, Gladkikh 2015, and others). Nearly all is of liquid drops, whose works were divided by 0.78, the median ratio of the liquids' measured tensions to the calculated surface energies. On 46 pairs, changes were 0.73 J/m² off, against 0.84 for predicting none, but changes of substrate alone were no better than predicting none, and Fe, Co and Ni on silica came out about 1 J/m² too low. So the least change is supported only for a change of metal. A single contact angle, fitted to all pairs, does better, at 0.60. Pairs that reacted in the laboratory were left out, though some are allowed here, such as Ti on MgO. The angle was not scored, and the height and the barrier are unchecked. Three pairs that were found later, on Y₂O₃ and BaTiO₃, were missed by 0.4 to 0.6 J/m², and leave those figures nearly as they are. Only 16 of the listed crystals were compared, so the rest are unchecked, as are films of Sb, Bi and compounds.", "properties": {"work of adhesion": {"bar": "missed, with an error in a change of 0.73 J/m² where at most 0.45 was allowed, and 73% of signs right where 80% were needed", "least_change_taken_as_resolved": "0.8 J/m²"}}, "failed": {"a work of adhesion's change between two substrates": "an error in a change of 0.68 J/m², against a bar of 0.45 and 0.60 for predicting no change"}}, "known_limit": "The work to part is the strained film's, while the metal's surface energy is the unstrained one. The contact angle, the cap on the work of adhesion and any interface energy therefore mix the two, and may be biased where the strain changes the film's area by over 5%, as it does in this cell. The size of that bias wasn't calculated.", "warnings": ["A barrier below about 1 eV may be no barrier at all, since r²SCAN's Fermi level stops near its own conduction edge, which lies up to 0.8 eV below HSE06's.", "There is no Hubbard U, and no spin unless the metal is a magnet, so electrons that pass to the oxide's cations are poorly described.", "The film is perfectly ordered, and none of its elements is let gather at a face. Its contact angle is only formal."], "work_of_adhesion_J_per_m2": 1.38, "work_to_part_J_per_m2": 1.38, "work_to_part_before_sides_relax_J_per_m2": 2.67, "work_to_part_by_PET_MAD_J_per_m2": 0.98, "given_back_as_sides_relax_J_per_m2": {"film": 0.27, "ceramic": 1.02}, "contact_angle_degrees": 103, "metal_surface_energy_J_per_m2": 1.78, "ceramic_surface_energy_mean_of_both_faces_J_per_m2": 1.14, "first_layer_above_highest_ceramic_atom_angstrom": 1.75, "first_layer_to_nearest_ceramic_atom": {"N–O": {"least_angstrom": 2.55, "mean_angstrom": 2.77, "film_atoms": 12, "film_atoms_near_the_least": 10, "near_means_within_angstrom": 0.35}, "N–Ti": {"least_angstrom": 2.0, "mean_angstrom": 3.28, "film_atoms": 12, "film_atoms_near_the_least": 2, "near_means_within_angstrom": 0.35}, "N–Zn": {"least_angstrom": 2.63, "mean_angstrom": 3.52, "film_atoms": 12, "film_atoms_near_the_least": 3, "near_means_within_angstrom": 0.35}, "Ti–O": {"least_angstrom": 1.92, "mean_angstrom": 2.22, "film_atoms": 12, "film_atoms_near_the_least": 10, "near_means_within_angstrom": 0.35}, "Ti–Ti": {"least_angstrom": 2.81, "mean_angstrom": 3.25, "film_atoms": 12, "film_atoms_near_the_least": 6, "near_means_within_angstrom": 0.35}, "Ti–Zn": {"least_angstrom": 3.06, "mean_angstrom": 3.42, "film_atoms": 12, "film_atoms_near_the_least": 8, "near_means_within_angstrom": 0.35}}, "in_the_top_angstrom_of_a_cell_of_the_bare_face": "3 O and 1 Ti", "area_angstrom2": 112.9, "film_principal_strains": [0.0575, -0.0029], "angle_as_laid_between_film_shortest_in_plane_bond_and_face_shortest_repeat_degrees": 8.4, "k_mesh": [3, 2, 1], "electron_barrier_with_HSE06_edges_eV": 0.68, "ceramic_HSE06_gap_on_its_mesh_eV": 4.86, "barrier_range_over_the_middle_atoms_eV": 0.57, "barrier_definition": "The bulk's HSE06 conduction edge, lined up on the electrostatic potential at the slab's middle atoms, less the slab's r²SCAN+rVV10 Fermi level. The range is the span of those atoms' line-ups. That span is between single sites of a thin, relaxed slab, and isn't the mean's error. In 173 test designs the innermost atoms alone moved the mean by at most about 0.25 eV.", "bulk_HSE06_and_r2SCAN_edges_seconds_on_16_CPUs": 42, "crystals": ["ZnTiO₃ is indexed in R-3, with a = 5.060 Å, c = 13.821 Å, as DFT relaxed it. It started from the Materials Project's entry mp-14142, which PET-MAD relaxed first."], "structure_relaxed_by_PET_MAD": {"cell_angstrom": [[-8.998, 0.0, 0.0], [-0.462, -12.552, 0.0], [0.0, 0.0, 29.564]], "elements": ["O", "O", "O", "O", "O", "O", "O", "O", "O", "Ti", "Ti", "Ti", "Zn", "Zn", "Zn", "Zn", "Zn", "Zn", "Ti", "Ti", "Ti", "O", "O", "O", "O", "O", "O", "O", "O", "O", "O", "O", "O", "O", "O", "O", "O", "O", "O", "Ti", "Ti", "Ti", "Zn", "Zn", "Zn", "Zn", "Zn", "Zn", "Ti", "Ti", "Ti", "O", "O", "O", "O", "O", "O", "O", "O", "O", "O", "O", "O", "O", "O", "O", "O", "O", "O", "Ti", "Ti", "Ti", "Zn", "Zn", "Zn", "Zn", "Zn", "Zn", "Ti", "Ti", "Ti", "O", "O", "O", "O", "O", "O", "O", "O", "O", "O", "O", "O", "O", "O", "O", "O", "O", "O", "Ti", "Ti", "Ti", "Zn", "Zn", "Zn", "Zn", "Zn", "Zn", "Ti", "Ti", "Ti", "O", "O", "O", "O", "O", "O", "O", "O", "O", "Ti", "Ti", "Ti", "Ti", "Ti", "Ti", "Ti", "Ti", "Ti", "Ti", "Ti", "Ti", "N", "N", "N", "N", "N", "N", "N", "N", "N", "N", "N", "N", "Ti", "Ti", "Ti", "Ti", "Ti", "Ti", "Ti", "Ti", "Ti", "Ti", "Ti", "Ti", "N", "N", "N", "N", "N", "N", "N", "N", "N", "N", "N", "N", "Ti", "Ti", "Ti", "Ti", "Ti", "Ti", "Ti", "Ti", "Ti", "Ti", "Ti", "Ti", "N", "N", "N", "N", "N", "N", "N", "N", "N", "N", "N", "N", "Ti", "Ti", "Ti", "Ti", "Ti", "Ti", "Ti", "Ti", "Ti", "Ti", "Ti", "Ti", "N", "N", "N", "N", "N", "N", "N", "N", "N", "N", "N", "N"], "positions_angstrom": [[-1.112, -8.775, 5.5], [-6.802, -0.407, 5.5], [-3.957, -4.591, 5.5], [-6.666, -5.399, 6.198], [-3.821, -9.583, 6.198], [-0.514, -1.215, 6.198], [-7.664, -10.43, 6.19], [-4.356, -2.062, 6.19], [-1.511, -6.246, 6.19], [-8.763, -12.381, 6.454], [-5.455, -4.013, 6.454], [-2.61, -8.197, 6.454], [-5.777, -10.2, 6.655], [-2.47, -1.832, 6.655], [-8.622, -6.016, 6.655], [-5.89, -7.007, 7.048], [-3.045, -11.19, 7.048], [-8.736, -2.823, 7.048], [-9.007, -9.374, 6.8], [-5.7, -1.007, 6.8], [-2.854, -5.19, 6.8], [-1.08, -11.068, 7.012], [-6.77, -2.7, 7.012], [-3.925, -6.884, 7.012], [-7.93, -7.768, 7.207], [-5.085, -11.952, 7.207], [-1.778, -3.585, 7.207], [-1.706, -8.584, 7.992], [-7.396, -0.216, 7.992], [-4.551, -4.4, 7.992], [-5.786, -8.891, 8.17], [-2.479, -0.523, 8.17], [-8.632, -4.707, 8.17], [-8.475, -9.738, 8.869], [-5.168, -1.37, 8.869], [-2.322, -5.554, 8.869], [-6.362, -6.394, 8.982], [-3.517, -10.578, 8.982], [-0.21, -2.211, 8.982], [-7.488, -8.191, 9.166], [-4.642, -12.375, 9.166], [-1.335, -4.007, 9.166], [-1.536, -10.256, 9.307], [-7.226, -1.888, 9.307], [-4.381, -6.072, 9.307], [-7.818, -11.495, 9.562], [-4.511, -3.128, 9.562], [-1.666, -7.312, 9.562], [-4.794, -9.401, 9.673], [-1.487, -1.034, 9.673], [-7.639, -5.218, 9.673], [-8.716, -6.983, 9.889], [-5.871, -11.167, 9.889], [-2.563, -2.799, 9.889], [-3.767, -7.856, 9.955], [-0.922, -12.04, 9.955], [-6.612, -3.672, 9.955], [-6.44, -8.621, 10.688], [-3.132, -0.254, 10.688], [-0.287, -4.438, 10.688], [-1.558, -9.098, 11.035], [-7.249, -0.601, 10.914], [-4.416, -4.84, 10.908], [-7.062, -5.67, 11.684], [-4.271, -9.838, 11.727], [-0.911, -1.384, 11.605], [-8.3, -10.634, 11.918], [-4.99, -2.306, 11.626], [-2.062, -6.538, 11.656], [-9.352, -12.412, 11.946], [-6.03, -4.095, 11.861], [-3.201, -8.295, 11.917], [-6.342, -10.217, 12.207], [-3.03, -2.017, 11.906], [-9.113, -6.18, 12.108], [-6.368, -7.426, 12.228], [-3.589, -11.635, 12.237], [-0.243, -3.136, 12.129], [-0.633, -9.522, 12.597], [-6.24, -1.141, 12.365], [-3.312, -5.363, 12.336], [-4.428, -7.05, 12.624], [-1.682, -11.292, 12.831], [-7.312, -2.899, 12.579], [-8.602, -7.988, 13.042], [-5.754, -12.015, 12.956], [-2.325, -3.76, 12.573], [-2.323, -8.755, 13.516], [-7.895, -0.443, 13.426], [-5.077, -4.625, 13.443], [-6.248, -8.73, 13.783], [-2.988, -0.757, 13.502], [-8.998, -5.081, 13.78], [-9.255, -9.979, 14.694], [-5.608, -1.762, 14.191], [-2.726, -5.669, 14.193], [-6.802, -6.864, 15.55], [-3.954, -10.229, 15.565], [-0.711, -2.403, 14.185], [-7.995, -8.446, 14.879], [-5.456, -12.694, 14.756], [-1.619, -4.196, 14.401], [-5.085, -6.243, 14.515], [-2.199, -10.746, 14.833], [-7.766, -2.391, 14.551], [-8.546, -11.796, 15.092], [-4.942, -3.389, 14.994], [-2.168, -7.399, 14.925], [-5.212, -8.898, 15.602], [-2.121, -1.371, 14.966], [-8.195, -5.373, 15.653], [-0.38, -7.129, 15.647], [-6.93, -12.575, 15.797], [-3.045, -3.138, 15.332], [-4.02, -7.357, 15.672], [-1.358, -12.608, 15.601], [-6.867, -3.856, 15.602], [-6.923, -9.749, 15.847], [-3.61, -0.497, 15.896], [-0.659, -4.194, 15.992], [-10.231, -19.57, 17.766], [-10.064, -16.165, 17.824], [-10.012, -13.063, 17.775], [-10.325, -22.562, 17.943], [-7.171, -19.447, 17.777], [-7.044, -16.257, 17.725], [-6.994, -13.138, 17.771], [-7.381, -22.644, 17.811], [-13.199, -19.426, 17.735], [-13.059, -16.305, 17.81], [-13.02, -13.186, 17.849], [-13.301, -22.685, 17.821], [-11.705, -17.947, 17.779], [-11.503, -14.693, 17.755], [-11.424, -11.563, 17.842], [-11.744, -21.044, 17.729], [-8.61, -17.917, 17.697], [-8.554, -14.683, 17.709], [-8.472, -11.558, 17.765], [-8.786, -21.047, 17.807], [-5.621, -17.852, 17.687], [-5.543, -14.746, 17.715], [-5.427, -11.593, 17.865], [-5.771, -21.094, 17.665], [-11.788, -20.976, 19.86], [-11.675, -17.926, 19.839], [-11.514, -14.712, 19.872], [-11.449, -11.61, 19.9], [-8.739, -20.978, 19.879], [-8.625, -17.887, 19.818], [-8.52, -14.707, 19.848], [-8.425, -11.629, 19.885], [-5.772, -21.006, 19.823], [-5.66, -17.885, 19.818], [-5.574, -14.76, 19.848], [-5.437, -11.605, 19.895], [-10.204, -19.45, 19.828], [-10.086, -16.307, 19.847], [-9.98, -13.155, 19.836], [-10.329, -22.574, 19.88], [-7.198, -19.446, 19.832], [-7.096, -16.306, 19.808], [-6.98, -13.168, 19.838], [-7.333, -22.583, 19.864], [-13.224, -19.45, 19.813], [-13.084, -16.309, 19.817], [-12.99, -13.18, 19.883], [-13.329, -22.583, 19.857], [-10.211, -19.445, 21.951], [-10.096, -16.308, 21.951], [-9.98, -13.17, 21.951], [-10.327, -22.583, 21.951], [-7.212, -19.445, 21.951], [-7.097, -16.308, 21.951], [-6.981, -13.17, 21.951], [-7.328, -22.583, 21.951], [-13.21, -19.445, 21.951], [-13.095, -16.308, 21.951], [-12.98, -13.17, 21.951], [-13.326, -22.583, 21.951], [-11.653, -17.876, 21.951], [-11.538, -14.739, 21.951], [-11.422, -11.601, 21.951], [-11.769, -21.014, 21.951], [-8.654, -17.876, 21.951], [-8.538, -14.739, 21.951], [-8.423, -11.601, 21.951], [-8.77, -21.014, 21.951], [-5.655, -17.876, 21.951], [-5.539, -14.739, 21.951], [-5.424, -11.601, 21.951], [-5.77, -21.014, 21.951], [-11.769, -21.014, 24.064], [-11.653, -17.876, 24.064], [-11.538, -14.739, 24.064], [-11.422, -11.601, 24.064], [-8.77, -21.014, 24.064], [-8.654, -17.876, 24.064], [-8.538, -14.739, 24.064], [-8.423, -11.601, 24.064], [-5.77, -21.014, 24.064], [-5.655, -17.876, 24.064], [-5.539, -14.739, 24.064], [-5.424, -11.601, 24.064], [-10.211, -19.445, 24.064], [-10.096, -16.308, 24.064], [-9.98, -13.17, 24.064], [-10.327, -22.583, 24.064], [-7.212, -19.445, 24.064], [-7.097, -16.308, 24.064], [-6.981, -13.17, 24.064], [-7.328, -22.583, 24.064], [-13.21, -19.445, 24.064], [-13.095, -16.308, 24.064], [-12.98, -13.17, 24.064], [-13.326, -22.583, 24.064]]}, "structure_relaxed_by_DFT": {"cell_angstrom": [[-8.998, 0.0, 0.0], [-0.462, -12.552, 0.0], [0.0, 0.0, 29.564]], "elements": ["O", "O", "O", "O", "O", "O", "O", "O", "O", "Ti", "Ti", "Ti", "Zn", "Zn", "Zn", "Zn", "Zn", "Zn", "Ti", "Ti", "Ti", "O", "O", "O", "O", "O", "O", "O", "O", "O", "O", "O", "O", "O", "O", "O", "O", "O", "O", "Ti", "Ti", "Ti", "Zn", "Zn", "Zn", "Zn", "Zn", "Zn", "Ti", "Ti", "Ti", "O", "O", "O", "O", "O", "O", "O", "O", "O", "O", "O", "O", "O", "O", "O", "O", "O", "O", "Ti", "Ti", "Ti", "Zn", "Zn", "Zn", "Zn", "Zn", "Zn", "Ti", "Ti", "Ti", "O", "O", "O", "O", "O", "O", "O", "O", "O", "O", "O", "O", "O", "O", "O", "O", "O", "O", "Ti", "Ti", "Ti", "Zn", "Zn", "Zn", "Zn", "Zn", "Zn", "Ti", "Ti", "Ti", "O", "O", "O", "O", "O", "O", "O", "O", "O", "Ti", "Ti", "Ti", "Ti", "Ti", "Ti", "Ti", "Ti", "Ti", "Ti", "Ti", "Ti", "N", "N", "N", "N", "N", "N", "N", "N", "N", "N", "N", "N", "Ti", "Ti", "Ti", "Ti", "Ti", "Ti", "Ti", "Ti", "Ti", "Ti", "Ti", "Ti", "N", "N", "N", "N", "N", "N", "N", "N", "N", "N", "N", "N", "Ti", "Ti", "Ti", "Ti", "Ti", "Ti", "Ti", "Ti", "Ti", "Ti", "Ti", "Ti", "N", "N", "N", "N", "N", "N", "N", "N", "N", "N", "N", "N", "Ti", "Ti", "Ti", "Ti", "Ti", "Ti", "Ti", "Ti", "Ti", "Ti", "Ti", "Ti", "N", "N", "N", "N", "N", "N", "N", "N", "N", "N", "N", "N"], "positions_angstrom": [[-1.112, -8.775, 5.5], [-6.802, -0.407, 5.5], [-3.957, -4.591, 5.5], [-6.666, -5.399, 6.198], [-3.821, -9.583, 6.198], [-0.514, -1.215, 6.198], [-7.664, -10.43, 6.19], [-4.356, -2.062, 6.19], [-1.511, -6.246, 6.19], [-8.763, -12.381, 6.454], [-5.455, -4.013, 6.454], [-2.61, -8.197, 6.454], [-5.777, -10.2, 6.655], [-2.47, -1.832, 6.655], [-8.622, -6.016, 6.655], [-5.89, -7.007, 7.048], [-3.045, -11.19, 7.048], [-8.736, -2.823, 7.048], [-9.007, -9.374, 6.8], [-5.7, -1.007, 6.8], [-2.854, -5.19, 6.8], [-1.08, -11.068, 7.012], [-6.77, -2.7, 7.012], [-3.925, -6.884, 7.012], [-7.93, -7.768, 7.207], [-5.085, -11.952, 7.207], [-1.778, -3.585, 7.207], [-1.706, -8.584, 7.992], [-7.396, -0.216, 7.992], [-4.551, -4.4, 7.992], [-5.786, -8.891, 8.17], [-2.479, -0.523, 8.17], [-8.632, -4.707, 8.17], [-8.475, -9.738, 8.869], [-5.168, -1.37, 8.869], [-2.322, -5.554, 8.869], [-6.362, -6.394, 8.982], [-3.517, -10.578, 8.982], [-0.21, -2.211, 8.982], [-7.488, -8.191, 9.166], [-4.642, -12.375, 9.166], [-1.335, -4.007, 9.166], [-1.536, -10.256, 9.307], [-7.226, -1.888, 9.307], [-4.381, -6.072, 9.307], [-7.818, -11.495, 9.562], [-4.511, -3.128, 9.562], [-1.666, -7.312, 9.562], [-4.794, -9.401, 9.673], [-1.487, -1.034, 9.673], [-7.639, -5.218, 9.673], [-8.716, -6.983, 9.889], [-5.871, -11.167, 9.889], [-2.563, -2.799, 9.889], [-3.767, -7.856, 9.955], [-0.922, -12.04, 9.955], [-6.612, -3.672, 9.955], [-6.44, -8.621, 10.688], [-3.132, -0.254, 10.688], [-0.287, -4.438, 10.688], [-1.564, -9.084, 10.992], [-7.247, -0.603, 10.885], [-4.41, -4.837, 10.88], [-7.07, -5.677, 11.652], [-4.273, -9.835, 11.679], [-0.921, -1.403, 11.575], [-8.309, -10.648, 11.861], [-4.978, -2.313, 11.597], [-2.071, -6.536, 11.616], [-9.351, -12.418, 11.952], [-6.03, -4.093, 11.874], [-3.204, -8.294, 11.922], [-6.364, -10.196, 12.257], [-3.035, -2.009, 11.943], [-9.126, -6.191, 12.128], [-6.373, -7.412, 12.222], [-3.609, -11.628, 12.242], [-0.246, -3.149, 12.166], [-0.642, -9.537, 12.569], [-6.232, -1.146, 12.355], [-3.307, -5.358, 12.328], [-4.427, -7.045, 12.621], [-1.687, -11.298, 12.793], [-7.308, -2.894, 12.564], [-8.635, -7.98, 12.984], [-5.731, -11.997, 12.917], [-2.33, -3.752, 12.572], [-2.318, -8.758, 13.488], [-7.879, -0.437, 13.411], [-5.058, -4.624, 13.431], [-6.295, -8.757, 13.695], [-2.998, -0.754, 13.503], [-9.0, -5.038, 13.73], [-9.275, -9.985, 14.671], [-5.598, -1.752, 14.17], [-2.706, -5.678, 14.17], [-6.751, -6.908, 15.512], [-3.941, -10.215, 15.544], [-0.706, -2.4, 14.183], [-7.996, -8.454, 14.82], [-5.423, -12.667, 14.721], [-1.611, -4.206, 14.404], [-5.06, -6.228, 14.516], [-2.204, -10.763, 14.84], [-7.752, -2.384, 14.55], [-8.535, -11.787, 15.09], [-4.939, -3.378, 14.992], [-2.153, -7.417, 14.907], [-5.226, -8.857, 15.648], [-2.111, -1.37, 14.978], [-8.165, -5.392, 15.657], [-0.359, -7.141, 15.603], [-6.899, -12.545, 15.757], [-3.046, -3.143, 15.355], [-3.984, -7.333, 15.657], [-1.341, -12.595, 15.566], [-6.854, -3.852, 15.559], [-6.932, -9.747, 15.795], [-3.581, -0.47, 15.867], [-0.647, -4.206, 15.971], [-10.206, -19.555, 17.707], [-10.001, -16.056, 17.754], [-9.986, -13.0, 17.716], [-10.294, -22.531, 17.864], [-7.147, -19.45, 17.708], [-6.96, -16.266, 17.645], [-6.997, -13.153, 17.713], [-7.376, -22.644, 17.745], [-13.151, -19.373, 17.667], [-13.048, -16.31, 17.714], [-13.02, -13.206, 17.799], [-13.28, -22.666, 17.731], [-11.702, -17.967, 17.742], [-11.462, -14.661, 17.701], [-11.39, -11.54, 17.796], [-11.718, -21.027, 17.684], [-8.584, -17.912, 17.656], [-8.523, -14.679, 17.661], [-8.454, -11.554, 17.712], [-8.749, -21.02, 17.779], [-5.6, -17.871, 17.635], [-5.51, -14.71, 17.673], [-5.399, -11.572, 17.838], [-5.752, -21.105, 17.646], [-11.775, -20.967, 19.801], [-11.623, -17.888, 19.782], [-11.483, -14.688, 19.815], [-11.432, -11.579, 19.835], [-8.709, -20.949, 19.828], [-8.61, -17.866, 19.714], [-8.496, -14.703, 19.808], [-8.393, -11.609, 19.822], [-5.76, -21.031, 19.73], [-5.639, -17.885, 19.765], [-5.547, -14.745, 19.788], [-5.397, -11.579, 19.832], [-10.186, -19.442, 19.768], [-10.067, -16.28, 19.761], [-9.954, -13.129, 19.772], [-10.308, -22.557, 19.796], [-7.176, -19.434, 19.774], [-7.06, -16.288, 19.74], [-6.958, -13.155, 19.769], [-7.317, -22.574, 19.798], [-13.197, -19.433, 19.742], [-13.061, -16.293, 19.733], [-12.968, -13.165, 19.818], [-13.304, -22.574, 19.789], [-10.19, -19.429, 21.882], [-10.074, -16.291, 21.882], [-9.958, -13.153, 21.882], [-10.305, -22.567, 21.882], [-7.19, -19.429, 21.882], [-7.075, -16.291, 21.882], [-6.959, -13.153, 21.882], [-7.306, -22.567, 21.882], [-13.189, -19.429, 21.882], [-13.073, -16.291, 21.882], [-12.958, -13.153, 21.882], [-13.304, -22.567, 21.882], [-11.631, -17.86, 21.882], [-11.516, -14.722, 21.882], [-11.4, -11.584, 21.882], [-11.747, -20.998, 21.882], [-8.632, -17.86, 21.882], [-8.517, -14.722, 21.882], [-8.401, -11.584, 21.882], [-8.748, -20.998, 21.882], [-5.633, -17.86, 21.882], [-5.518, -14.722, 21.882], [-5.402, -11.584, 21.882], [-5.748, -20.998, 21.882], [-11.747, -20.998, 23.994], [-11.631, -17.86, 23.994], [-11.516, -14.722, 23.994], [-11.4, -11.584, 23.994], [-8.748, -20.998, 23.994], [-8.632, -17.86, 23.994], [-8.517, -14.722, 23.994], [-8.401, -11.584, 23.994], [-5.748, -20.998, 23.994], [-5.633, -17.86, 23.994], [-5.518, -14.722, 23.994], [-5.402, -11.584, 23.994], [-10.19, -19.429, 23.994], [-10.074, -16.291, 23.994], [-9.958, -13.153, 23.994], [-10.305, -22.567, 23.994], [-7.19, -19.429, 23.994], [-7.075, -16.291, 23.994], [-6.959, -13.153, 23.994], [-7.306, -22.567, 23.994], [-13.189, -19.429, 23.994], [-13.073, -16.291, 23.994], [-12.958, -13.153, 23.994], [-13.304, -22.567, 23.994]]}, "run_times": ["search of a film's placings with PET-MAD (216 atoms): 203 s on 16 vCPUs (AMD EPYC).", "r²SCAN+rVV10 relaxation of a slab, 6 runs (96 to 216 atoms): 69 to 1,125 s each on 16 vCPUs (AMD EPYC).", "r²SCAN+rVV10 levels of a slab (216 atoms): 134 s on 16 vCPUs (AMD EPYC)."]}